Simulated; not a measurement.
{"formula": "Tb4Si2O7S3", "space_group": "I4_1/amd", "property": "Bader charges", "method": {"name": "r²SCAN, with Bader's analysis of the density", "program": "our DFT code", "known_error": "In our tests on ten compounds of lanthanides with 4f in the core, our DFT code's charge on the lanthanide was 0.03 to 0.08 e higher than VASP's, and no other element's differed by more."}, "notes": ["Sites are numbered by element in the order of the structure's list, and are given only where an element's atoms differ by 0.05 e or more.", "A Bader charge is not an oxidation state: in a salt it's usually smaller, and in an alloy it also counts how the atoms share the space.", "Our own script averages the atoms' charges, and gives any maximum of the density on a bond between two like atoms of a non-metal or metalloid to those atoms.", "The remaining notes are on the crystal's structure and ground state.", "Tb is calculated as trivalent, with its 4f electrons held in the core, so their moment and levels are left out. Its PAW file is pslibrary's, regenerated with an added f projector that was set by agreement with VASP.", "Tb's filled 4f level can really lie above the anions' bands, and narrow the gap greatly.", "The gap in r²SCAN is usually too narrow, unless a real 4f level lies inside it."], "structure": {"origin_choice": 2, "cell": {"a": 11.689, "c": 13.694}, "sites": [["Tb", "16g", 0.1721, 0.4221, 0.875], ["Tb", "16h", 0, 0.0133, 0.3411], ["Si", "16h", 0, 0.1248, 0.0963], ["O", "8e", 0, 0.25, 0.148], ["O", "16h", 0, 0.0181, 0.1739], ["O", "32i", 0.1222, 0.1088, 0.0418], ["S", "4a", 0, 0.75, 0.125], ["S", "4b", 0, 0.25, 0.375], ["S", "16f", 0.3532, 0, 0]], "relaxed_in": "r²SCAN", "starting_structure": "a measured one from the Crystallography Open Database"}, "values": {"mean_charges_e": {"Tb": 2.15, "Si": 3.31, "O": -1.61, "S": -1.32}, "charges_of_unlike_sites_e": {"O1": -1.71, "O2": -1.58, "O3": -1.59}, "mean_basin_volumes_Å3": {"Tb": 14.4, "Si": 2.8, "O": 13.1, "S": 26.3}}, "ground_state": {"method": "r²SCAN", "program": "our DFT code", "energy_above_hull_meV_per_atom": 0, "magnetic_order_without_4f_moments": "none"}, "run_times": {"this_property": ["Our DFT code, r²SCAN single point with Bader charges (64 atoms, 75 k-points): 58 s on 16 vCPUs (AMD EPYC)."]}}